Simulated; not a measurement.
{"material": "amorphous Ti₃₉Al₃₇Hf₂₄ oxide", "family": "amorphous high-κ oxides", "design": {"base": "Hf", "second": "Al", "second_percent": 37, "third": "Ti", "third_percent": 39, "fourth": null, "fourth_percent": 0, "nitrogen": 0}, "nominal_atomic_percent": {"Al": 13.14, "Hf": 8.53, "O": 64.48, "Ti": 13.85}, "method": "One cell of this glass, which learned potentials quenched from the melt and DFT then relaxed. One cell's values scatter about the glass's. Springs kept the hot anions from pairing. So fast a quench leaves more disorder than a real glass has, and the composition may really crystallise or unmix. VASP then calculated the cells in r²SCAN+rVV10 at one k-point, without spin. A cell counts as relaxed if no force is over 0.15 eV/Å. A learned potential proposes how the ions follow a strain or a field, and directions in which it slides are pinned. That can leave one cell's modulus a fifth too high. The moduli are Voigt's averages, an upper bound. Neighbours are counted within 1.32 times the cation's usual distance to its three nearest anions, and their means are over the cations. The mean bond length averages each kind of bond's median. The formation energy is from the elements' crystals and molecules, whose runs had their own cutoff and k-meshes, with no correction. The electrons' responses are plain r²SCAN's. The spectrum is of independent electrons on a finer mesh, with the empty bands raised by HSE06's shift. Tauc's line is fitted where α is 30,000 to 200,000 per cm, and no gap is given where it ends well below the cells' lowest transitions. The index is at 633 nm, from ε∞ in a finite field, with that spectrum's dispersion.", "check_against_measurements": {"summary": "Against measurements on dense films and bulk glasses of oxides and oxynitrides, this method's mean error, and its root-mean-square error in a change, were: density 1% low and 5% (45 cases); Young's modulus 18% low and 21% (29 cases); index 1% high and 3% (34 cases); dielectric constant κ 3% low and 37% (76 cases); Tauc gap 13% low and 23% (31 cases, and 1 with no value). Over amorphous materials of all sorts, they were 1% high and 2% for 50 bond lengths, and 1% high and 13% for 53 coordination numbers. No formation energy or thermal conductivity was compared.", "properties": {"density": {"bar": "met", "least_change_taken_as_resolved": "12%"}, "Young's modulus": {"bar": "missed, with an error in a change of 21% (23% among films), against a bar of 11% and 64% for predicting no change", "least_change_taken_as_resolved": "26%"}, "refractive index": {"bar": "missed, with an error in a change of 4.1% among films, against a bar of 3.5% and 19% for predicting no change", "least_change_taken_as_resolved": "7%"}, "dielectric constant κ": {"bar": "missed, with an error in a change of 37% (45% among films), against a bar of 15% and 90% for predicting no change", "least_change_taken_as_resolved": "57%"}, "Tauc gap": {"bar": "missed, with an error in a change of 23%, against a bar of 9% and 39% for predicting no change", "least_change_taken_as_resolved": "26%"}, "mean bond length": {"bar": "missed, with an error in a change of 2.7% among films, against a bar of 2% and 22% for predicting no change", "least_change_taken_as_resolved": "4%"}, "mean coordination number": {"bar": "missed, with an error in a change of 13% (15% among films), against a bar of 10% and 69% for predicting no change", "least_change_taken_as_resolved": "17%"}}}, "atoms_in_the_cell": {"Al": 12, "Hf": 8, "O": 62, "Ti": 14}, "density_g_per_cm3": 5.256, "youngs_modulus_gpa": 152.32, "mean_coordination": 5.618, "mean_bond_length_angstrom": 1.958, "formation_energy_ev_per_atom": -3.391, "static_dielectric_constant": 17.531, "refractive_index": 2.102, "tauc_gap_ev": 4.063, "bulk_modulus_gpa": 133.628, "shear_modulus_gpa": 58.137, "electronic_dielectric_constant": 4.238, "hse06_gap_between_levels_at_gamma_ev": 4.119, "failures": [], "structure_from_the_learned_potential": {"cubic_cell_side_angstrom": 10.261, "positions_angstrom": {"Al": [[0.429, 2.937, 3.309], [8.873, 9.019, 1.713], [10.192, 10.113, 9.87], [8.454, 7.405, 4.501], [6.866, 1.467, 1.763], [8.468, 6.795, 9.872], [3.099, 3.541, 7.559], [9.802, 10.144, 4.396], [9.516, 5.861, 2.034], [3.091, 6.705, 6.54], [5.353, 4.208, 1.956], [4.764, 4.905, 9.589]], "Hf": [[1.071, 5.933, 8.901], [6.472, 9.736, 3.901], [7.611, 1.726, 6.224], [1.802, 0.592, 1.957], [4.382, 2.064, 4.303], [9.863, 3.225, 0.367], [7.624, 4.259, 3.898], [6.987, 2.639, 9.358]], "O": [[7.732, 0.022, 2.327], [6.458, 8.915, 7.495], [8.182, 2.2, 0.671], [9.072, 7.532, 6.105], [6.045, 1.056, 0.135], [9.414, 3.905, 2.483], [8.703, 5.944, 3.63], [4.496, 5.981, 5.348], [9.562, 5.351, 0.237], [9.237, 8.678, 3.522], [4.784, 0.691, 8.086], [1.449, 2.957, 1.89], [7.522, 0.985, 8.113], [0.137, 1.167, 3.309], [5.948, 5.53, 3.065], [5.177, 5.407, 7.855], [2.441, 7.483, 5.083], [7.564, 5.927, 8.515], [8.624, 7.299, 1.326], [2.005, 6.955, 0.027], [5.048, 9.102, 9.698], [4.154, 3.391, 2.979], [1.731, 2.482, 7.307], [4.532, 8.935, 4.591], [0.418, 9.2, 1.087], [8.152, 0.273, 4.951], [3.615, 7.144, 2.399], [2.822, 0.961, 3.713], [8.5, 9.785, 10.228], [9.91, 1.546, 6.488], [5.795, 0.65, 5.619], [4.921, 6.658, 9.973], [3.309, 1.602, 0.784], [7.108, 7.947, 9.604], [4.26, 7.873, 7.309], [6.719, 7.751, 4.503], [7.185, 5.37, 5.808], [1.111, 3.555, 4.767], [3.861, 4.749, 0.944], [3.164, 9.39, 0.99], [1.581, 7.397, 7.437], [0.867, 6.378, 2.429], [0.504, 1.372, 0.245], [4.082, 3.256, 6.131], [6.266, 3.1, 4.986], [0.031, 9.863, 8.138], [6.779, 3.167, 2.447], [6.124, 4.139, 0.181], [5.794, 8.392, 2.251], [3.901, 3.366, 9.099], [1.698, 9.095, 3.104], [1.408, 4.016, 9.733], [8.737, 3.365, 5.44], [9.792, 7.352, 8.819], [2.563, 5.225, 7.497], [2.995, 0.041, 6.285], [5.539, 0.997, 2.977], [0.704, 9.592, 5.677], [6.762, 3.418, 7.425], [2.318, 0.253, 8.803], [8.821, 3.411, 8.815], [10.085, 4.917, 7.22]], "Ti": [[5.789, 7.265, 8.374], [1.81, 7.645, 1.733], [8.219, 4.769, 7.345], [4.587, 8.072, 1.012], [6.877, 9.804, 9.244], [5.037, 7.011, 3.819], [3.861, 0.365, 9.716], [4.833, 9.712, 6.78], [1.386, 0.611, 7.172], [0.007, 8.218, 7.19], [5.499, 4.553, 6.18], [0.28, 3.288, 6.292], [2.596, 9.182, 4.697], [2.757, 3.381, 0.601]]}}, "structure_relaxed_by_dft": {"cubic_cell_side_angstrom": 10.255, "positions_angstrom": {"Al": [[0.429, 2.937, 3.302], [8.864, 9.014, 1.711], [10.165, 10.114, 9.866], [8.442, 7.396, 4.499], [6.854, 1.462, 1.758], [8.458, 6.793, 9.864], [3.099, 3.538, 7.559], [9.796, 10.135, 4.387], [9.506, 5.855, 2.027], [3.09, 6.7, 6.534], [5.34, 4.207, 1.97], [4.76, 4.901, 9.59]], "Hf": [[1.068, 5.935, 8.896], [6.473, 9.729, 3.899], [7.615, 1.723, 6.221], [1.801, 0.593, 1.953], [4.378, 2.057, 4.319], [9.843, 3.218, 0.366], [7.621, 4.252, 3.885], [6.966, 2.635, 9.341]], "O": [[7.733, 0.024, 2.326], [6.459, 8.904, 7.495], [8.164, 2.192, 0.655], [9.079, 7.517, 6.094], [6.017, 1.058, 0.137], [9.406, 3.9, 2.47], [8.692, 5.941, 3.617], [4.494, 5.981, 5.358], [9.562, 5.35, 0.228], [9.233, 8.668, 3.522], [4.826, 0.694, 8.085], [1.445, 2.949, 1.884], [7.521, 0.985, 8.111], [0.135, 1.168, 3.306], [5.945, 5.527, 3.073], [5.177, 5.397, 7.856], [2.439, 7.479, 5.077], [7.554, 5.928, 8.514], [8.615, 7.294, 1.322], [2.001, 6.961, 0.036], [5.037, 9.089, 9.675], [4.153, 3.401, 3.013], [1.73, 2.489, 7.294], [4.531, 8.922, 4.591], [0.409, 9.205, 1.085], [8.154, 0.271, 4.95], [3.621, 7.138, 2.409], [2.822, 0.948, 3.704], [8.48, 9.778, 10.221], [9.897, 1.551, 6.505], [5.8, 0.646, 5.619], [4.901, 6.652, 9.968], [3.299, 1.606, 0.79], [7.089, 7.938, 9.607], [4.259, 7.867, 7.307], [6.714, 7.744, 4.497], [7.187, 5.353, 5.797], [1.119, 3.552, 4.759], [3.852, 4.734, 0.949], [3.175, 9.4, 0.995], [1.584, 7.394, 7.431], [0.865, 6.361, 2.434], [0.503, 1.375, 0.224], [4.087, 3.248, 6.138], [6.266, 3.09, 4.984], [0.056, 9.86, 8.143], [6.766, 3.157, 2.443], [6.123, 4.142, 0.188], [5.789, 8.406, 2.242], [3.911, 3.355, 9.095], [1.692, 9.084, 3.097], [1.399, 4.014, 9.713], [8.745, 3.358, 5.418], [9.784, 7.353, 8.816], [2.571, 5.226, 7.508], [3.007, 0.052, 6.281], [5.538, 0.996, 2.986], [0.708, 9.605, 5.67], [6.76, 3.41, 7.41], [2.359, 0.287, 8.777], [8.804, 3.42, 8.805], [10.084, 4.916, 7.223]], "Ti": [[5.774, 7.258, 8.382], [1.813, 7.626, 1.749], [8.221, 4.772, 7.348], [4.583, 8.079, 1.01], [6.862, 9.796, 9.226], [5.018, 7.007, 3.828], [3.883, 0.381, 9.72], [4.834, 9.71, 6.773], [1.389, 0.62, 7.165], [0.008, 8.213, 7.19], [5.51, 4.539, 6.176], [0.277, 3.292, 6.281], [2.589, 9.181, 4.691], [2.741, 3.376, 0.584]]}}, "run_times": ["melt and quench on the learned potential PET-MAD-S 1.6 (with VASP's single points, to correct its pressure), 6 runs (96 to 104 atoms): 5,062 to 10,823 s each on 4 vCPUs (AMD EPYC).", "r²SCAN+rVV10 relaxation in VASP, 6 runs (96 to 104 atoms): 272 to 1,405 s each on 16 vCPUs (AMD EPYC, Intel Xeon).", "r²SCAN response to a field in VASP, 4 runs (96 to 104 atoms): 709 to 2,254 s each on 16 vCPUs (AMD EPYC, Intel Xeon).", "r²SCAN+rVV10 force constants in VASP, 4 runs (96 to 104 atoms): 681 to 1,100 s each on 16 vCPUs (AMD EPYC, Intel Xeon).", "r²SCAN+rVV10 elastic constants in VASP, 5 runs (96 to 104 atoms): 981 to 4,061 s each on 16 vCPUs (AMD EPYC, Intel Xeon).", "HSE06 levels in VASP, 4 runs (96 to 104 atoms): 156 to 373 s each on 16 vCPUs (AMD EPYC, Intel Xeon).", "r²SCAN optical spectrum in VASP, 4 runs (96 to 104 atoms): 598 to 1,093 s each on 16 vCPUs (AMD EPYC).", "r²SCAN+rVV10 elastic constants in VASP, with no result: 1,167 s on 16 vCPUs (AMD EPYC)."]}